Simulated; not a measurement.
{"material": "amorphous Hf₇₄Ta₁₈Ge₈ oxide", "nominal_atomic_percent": {"Ge": 2.59, "Hf": 23.95, "O": 67.64, "Ta": 5.83}, "how_its_cells_were_made": "The learned potential PET-MAD-S 1.6 cooled 6 melts of about 101 atoms (starting temperature 4000 to 4500 K) at 89 to 98 K/ps, with its pressure corrected to DFT's, to 45% of their starting temperature, and then to 300 K in a few ps. VASP, in r²SCAN+rVV10 without spin, then relaxed each glass's atoms and volume at 0 K. Springs kept the hot anions from pairing. So fast a quench leaves more disorder than a real glass has, and the composition may really crystallise or unmix.", "cell": "Number 1 of 6. One cell's values scatter about the glass's.", "atoms_in_the_cell": {"Ge": 3, "Hf": 24, "O": 69, "Ta": 6}, "structure": {"method": "A learned potential's quench, last relaxed in r²SCAN+rVV10 by our DFT code.", "cubic_cell_side_angstrom": 10.844, "positions_angstrom": {"Ge": [[0.29, 10.82, 2.36], [3.92, 8.32, 1.8], [4.85, 6.47, 7.71]], "Hf": [[4.82, 3.27, 2.11], [9.3, 10.19, 10.46], [6.33, 3.31, 7.4], [1.01, 0.02, 8.49], [2.21, 5.76, 2.66], [8.9, 5.18, 9.15], [7.59, 3.45, 4.45], [10.6, 9.05, 5.17], [7.66, 1.35, 2.22], [10.78, 7.76, 7.97], [7.7, 10.29, 4.75], [3.16, 0.89, 0.37], [3.68, 8.67, 9.26], [4.13, 4.53, 10.1], [9.2, 1.57, 7.37], [0.09, 5.57, 5.08], [1.53, 6.55, 10.53], [6.42, 6.66, 3.77], [10.44, 3.11, 2.81], [9.65, 7.78, 2.15], [4.74, 0.27, 3.54], [3.06, 7.79, 5.23], [6.42, 1.64, 10.11], [3.88, 4.47, 5.31]], "O": [[5.5, 8.52, 10.24], [6.0, 2.13, 3.36], [2.48, 0.41, 6.96], [3.59, 1.41, 4.96], [2.53, 10.24, 9.7], [8.44, 3.44, 2.45], [4.93, 1.8, 7.44], [4.71, 9.84, 7.95], [8.54, 4.02, 10.77], [3.7, 7.64, 7.13], [4.71, 6.38, 4.96], [2.83, 7.66, 3.1], [7.47, 1.79, 8.44], [6.65, 10.52, 2.91], [2.21, 5.78, 4.86], [10.64, 6.15, 9.59], [1.83, 7.64, 8.85], [7.4, 6.14, 10.45], [8.99, 10.81, 6.2], [5.69, 3.48, 9.37], [8.4, 8.41, 0.47], [10.1, 3.51, 8.64], [9.83, 1.17, 2.16], [10.4, 9.55, 1.36], [8.68, 7.23, 8.54], [3.56, 4.3, 3.29], [8.25, 1.41, 4.18], [1.08, 7.62, 5.95], [2.87, 5.47, 0.84], [6.34, 4.69, 3.04], [0.34, 1.59, 6.88], [4.94, 0.49, 10.4], [2.0, 4.62, 9.51], [0.84, 10.18, 3.89], [9.74, 3.96, 4.6], [7.87, 0.64, 0.32], [0.45, 9.64, 7.02], [0.52, 6.87, 1.42], [10.07, 0.83, 9.2], [10.7, 9.2, 9.4], [5.72, 3.64, 5.45], [10.38, 7.14, 4.01], [2.23, 3.51, 6.08], [8.05, 2.88, 6.34], [9.1, 9.24, 3.66], [5.42, 4.92, 0.77], [7.46, 5.06, 7.73], [5.92, 0.1, 5.42], [4.53, 4.8, 7.34], [5.4, 7.57, 2.33], [9.91, 5.89, 6.83], [3.95, 10.03, 1.94], [9.23, 8.23, 6.41], [7.87, 9.69, 9.14], [3.82, 1.54, 2.28], [0.3, 3.4, 0.78], [0.62, 4.8, 3.12], [8.1, 6.36, 2.24], [6.37, 7.35, 7.74], [3.0, 8.03, 0.34], [1.78, 1.78, 9.57], [6.54, 2.72, 1.0], [7.06, 8.04, 5.14], [3.66, 2.91, 0.32], [1.45, 0.61, 1.29], [4.26, 6.46, 9.37], [7.68, 5.58, 5.13], [0.88, 2.02, 3.97], [3.81, 9.61, 4.93]], "Ta": [[7.96, 6.82, 6.58], [1.78, 1.79, 5.59], [7.34, 4.85, 1.14], [7.23, 8.05, 9.81], [4.41, 0.23, 6.64], [0.71, 3.27, 9.84]]}}, "density": {"method": "The volume that VASP's r²SCAN+rVV10 gave after the learned potential's quench.", "known_error": "It was 4% from the measured density (root mean square) in 45 oxide glasses and dense films.", "g_per_cm3": 8.71}, "thermal_conductivity": {"method": "Calculated by the harmonic theory of Allen and Feldman, in r²SCAN+rVV10 without spin, by our plane-wave PAW DFT code. That relaxed the cell's atoms again at its volume, to 0.003 eV/Å, and found its force constants by perturbation theory, at 500 eV and Γ. They were interpolated to 4×4×4 wavevectors, with the long-ranged forces of the Born charges. A mode's diffusivity sums its couplings to the others by the heat flux, and we gave that sum's delta function a Gaussian's standard deviation of 1.1 meV, which is four spacings of the lower half of the modes. The modes have Bose–Einstein statistics, and the structure is frozen at every temperature. Anharmonicity, the long free paths of sound waves, any electrons' heat and a film's interfaces are left out.", "known_error": "It usually reads low, and it failed its check on films. For about 55 bulk oxide glasses at room temperature, it gave a median 0.8 of the measured value, and 0.65 to 1.1 for eight in ten. About a quarter of those were measured as diffusivities, which we multiplied by our own heat capacities. For 19 oxide and nitride films the median was 0.8 too, but that range was 0.5 to 1.6, and it predicted the changes between one laboratory's films no better than assuming none. In–Zn and In–Ga–Zn oxides read 0.45 to 0.75, and no oxide of Hf or Zr could be checked. Other temperatures are nearly unchecked, and the cold values can be much lower still, as Si₃N₄'s was at 100 K.", "at_300_k_w_per_m_k": 0.8, "along_x_y_and_z_at_300_k_w_per_m_k": [0.825, 0.766, 0.808], "by_temperature_w_per_m_k": {"100 K": 0.395, "150 K": 0.543, "200 K": 0.655, "250 K": 0.738, "300 K": 0.8, "400 K": 0.879, "500 K": 0.924, "600 K": 0.952}}, "dielectric_response": {"method": "Perturbation theory in r²SCAN+rVV10 by our DFT code, on a shifted 2×2×2 mesh, with the ions' part from the harmonic modes at Γ. One soft mode can dominate that part in a cell.", "known_error": "These weren't themselves checked against measurements. In 356 oxide cells both constants were a median 2% above those of a method in VASP, whose static constant erred by about 25% against measured oxides. That one was 1.6 to 1.8 times too high for five of nine films with much La or Zr, and only 0.4 to 0.6 of the four highest measured constants, those of Nb₂O₅, SrTa₂O₆, LaLuO₃ and a bismuth borate.", "electronic_dielectric_constant": 4.27, "static_dielectric_constant": 17.4, "mean_born_charges_e": {"Ge": 3.81, "Hf": 5.1, "O": -2.42, "Ta": 5.51}}, "run_times": ["r²SCAN+rVV10 relaxation, perturbation theory with a field and Allen–Feldman sums in our DFT code (102 atoms): 793 s on 16 vCPUs (AMD EPYC)."]}